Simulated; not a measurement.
{"formula": "Ti6NiBi2", "space_group": "P-62m", "property": "phonon-limited electrical resistivity", "method": {"name": "An attempt at harmonic phonons and their coupling to the electrons by linear response in r²SCAN, without spin–orbit coupling, and then at the Boltzmann equation, whose result our own script scales to the converged plasma energy", "program": "dft", "known_error": "In our tests it gave 0.35 to 1.6 times the measured resistivities of 37 compounds, and typically 0.85 times."}, "notes": ["Spin fluctuations are left out, and if they are strong here they would add to the resistivity. Spin–orbit coupling is left out, which may matter with Bi."], "caution": "Some of these results are doubtful; see the notes after them.", "values": {"resistivity_300K_microohm_cm": null}, "structure": {"cell": {"a": 7.345, "c": 3.554}, "sites": [["Ti", "3f", 0.3793, 0, 0], ["Ti", "3g", 0.7711, 0, 0.5], ["Ni", "1a", 0, 0, 0], ["Bi", "2d", "1/3", "2/3", 0.5]], "relaxed_in": "r²SCAN", "starting_structure": "a calculated one from the Open Quantum Materials Database"}, "ground_state": {"method": "r²SCAN", "program": "dft", "energy_above_hull_meV_per_atom": 12, "magnetic_order": "antiferromagnetic"}, "notes_on_the_results": {"notes": ["No value is given. The ground state has moments, which a run in PBEsol didn't keep, and this calculation is of the crystal without them.", "The run's numbers follow all the same. They may be far off.", "The DFT code relaxed the crystal again in r²SCAN, where its volume is 0.9% smaller. Linear response gave its harmonic phonons and their coupling to the electrons, on a mesh that stands for a supercell 14 Å wide. The electrons' smearing of 0.4 eV, with which the phonons were calculated, can hide a weak charge-density wave. For the sums over the Fermi surface, the phonons and their coupling were interpolated onto a much denser mesh.", "By the Boltzmann equation, phonons give a perfect crystal 83.9 μΩ cm at 300 K, as the inverse of its mean conductivity. It is 209 in the plane of a and b, and 38.2 along c.", "Carriers, in r²SCAN: a plasma energy of 2.69 eV, 0.83 states per eV per atom at the Fermi level, and a root mean square speed of 0.25 × 10⁶ m/s. The plasma energy is a root mean square over directions. It is 1.55 in the plane of a and b, and 4.11 along c.", "Scattering: λ = 0.43, and λ_tr = 0.52 with each collision counted by how much it turns the current. Half of λ_tr comes from phonons under 14.9 meV. The lifetime, by Drude's formula, is 8.06 fs.", "In μΩ cm, the resistivity is 1207 λ_tr over the square of the plasma energy in eV, times 0.96 for how fully 300 K excites the phonons, and times 1.02 for the rest: the current favours the states that scatter least, and the bands change within kT of the Fermi level. With only the temperature and the phonons' excitation changed, as in Ziman's formula, it rises by 0.363% per K at 300 K, and falls to 13.4 μΩ cm at 77 K, where that formula errs high. Half of the resistivity at 77 K comes from phonons under 11.2 meV.", "The mean free path, weighted by the current, is 2.29 nm. That is so short that a real crystal's resistivity would begin to saturate, below this value. A square wire 8 nm wide along c, the best of three directions at right angles, would have 41.8 μΩ cm, if its walls scatter every electron diffusely. Wires in other directions may differ: in our two tests on cubic metals, they gave up to 7% more in NiAl, and about twice as much in ReO₃.", "By Drude's formula, the resistivity is scaled from the plasma energy on the Fermi surface's mesh to the converged one. The mean free path isn't scaled, and its change with the mesh isn't given. With an eighth of the points on the mesh for the Fermi surface, the resistivity comes out within 1%, and the wire's differs by 1%. The full mesh's density of states is within 3% of the converged one. The phonons' own mesh wasn't refined.", "The remaining notes are on the crystal's structure and ground state.", "Only some starts reach its moments, and DFT often gives such a metal moments that the real one lacks, so this one's may not be real.", "In its magnetic order, a distortion strains the crystal by up to 0.4% and shifts atoms by up to 0.02 Å, which is averaged out in the structure that is given."]}, "run_times": {"this_property": ["r²SCAN single point, 2 runs (9 atoms): 12 s (63 k-points) and 38 s (686 k-points) on 4 vCPUs (Intel Xeon).", "r²SCAN relaxation (9 atoms, 275 k-points, 6 steps): 41 s on 4 vCPUs (Intel Xeon).", "r²SCAN DFPT electron–phonon coupling with its ground state, Boltzmann resistivity and Eliashberg equations (9 atoms, 128 k-points, 16-point q-mesh, 3,456-point fine k- and q-mesh): 13 min on 60 vCPUs (Intel Xeon).", "Together these used 13 vCPU-hours."]}}